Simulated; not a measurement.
{"formula": "Pd5SnSe", "space_group": "P4/mmm", "property": "electric field gradients and quadrupole couplings", "method": {"name": "r²SCAN", "program": "dft", "known_error": "In our tests on 74 crystals, 83 quadrupole couplings of various elements lay typically 10% from the measured ones, and within 25% four times in five, though small ones can be far off."}, "notes": ["The gradients are for atoms at rest. Vzz is the tensor's principal value of largest size. A site's number counts its element's sites in the structure's order.", "Spin–orbit coupling is left out, which can move the gradients at and beside Sn. In our tests it moved some heavy elements' by next to nothing, and Bi's in Bi₂Se₃ by over half."], "caution": "Some of these results are doubtful; see the notes after them.", "values": {"sites": {"Pd1": {"Vzz_1e21_V_per_m2": null}, "Pd2": {"Vzz_1e21_V_per_m2": null}, "Sn": {"Vzz_1e21_V_per_m2": -2.55, "asymmetry": 0.0}, "Se": {"Vzz_1e21_V_per_m2": 7.52, "asymmetry": 0.0, "Vzz_axis": "along c"}}}, "structure": {"cell": {"a": 4.091, "c": 6.983}, "sites": [["Pd", "1a", 0, 0, 0], ["Pd", "4i", 0, 0.5, 0.275], ["Sn", "1c", 0.5, 0.5, 0], ["Se", "1b", 0, 0, 0.5]], "relaxed_in": "r²SCAN", "starting_structure": "a calculated one from the Alexandria database"}, "ground_state": {"method": "r²SCAN", "program": "dft", "energy_above_hull_meV_per_atom": 43, "magnetic_order": "none"}, "notes_on_the_results": {"notes": ["In 10²¹ V/m², Vzz comes out as −1.81 (asymmetry 0.00) at Pd1 and +2.86 (asymmetry 0.86) at Pd2. That isn't given as a value, since it's what is left of large parts that cancel, on which our codes have disagreed.", "By Löwdin's projections, Se's p orbital along the axis of Vzz holds 1.40 electrons, and the two across it 1.48 each on average. These counts move charge from anions to cations, so they compare only between sites with like neighbours, and to about 0.03 electron. In our tests an imbalance of under 0.2 electron followed the gradient poorly.", "At Sn, a coarser mesh of k-points may change the gradient by up to a quarter, or by 0.04 × 10²¹ V/m² where it is small.", "Where the asymmetry is near 1, Vzz's sign and axis say little."]}, "run_times": {"this_property": ["r²SCAN single point with electric field gradients (7 atoms, 3,136 k-points): 15 s on 16 vCPUs (AMD EPYC).", "r²SCAN single point with electric field gradients (7 atoms, 1,536 k-points): 22 s on 4 vCPUs (AMD EPYC).", "r²SCAN single point (7 atoms, 720 k-points): 17 s on 4 vCPUs (AMD EPYC).", "Together these used 6.6 vCPU-minutes."]}}